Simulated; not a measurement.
{"step": "C2* → 2 C*", "face": "ε-TaN(10-11)", "about": "Part of a network of reactions for the thermal atomic layer deposition of TaN on itself. The slab was cut from the crystal at rev-vdW-DF2's lattice (a = 5.210, c = 2.913 Å), and is 9.2 Å thick, with its lowest 58% of atoms held and N outermost. In rev-vdW-DF2 it had the lowest surface energy of 12 endings with the film's own formula, of 4 low-index faces that aren't polar, each in its smallest cell. In rev-vdW-DF2's tests of this slab with Cl, CO and an adatom, a finer k-mesh than the energies' moved an energy of adsorption by up to 0.02 eV (0.7%), a wider cell (where the site was the same) by 0.006 eV (0.3%), and more held layers by 0.03 eV (1.1%), where the percentages are of those energies' mean size. Vibrations are taken on a rigid slab, so by the reduced mass the stretch of a bond to one of its N, other than H's, can be a quarter or more too low. The film is taken to be this form of the crystal, though it may grow in another, or be amorphous.", "method": "Plane-wave PAW DFT in our DFT code. rev-vdW-DF2 made the structures and vibrations, from starts that learned potentials proposed, and r²SCAN+rVV10, optB88-vdW and RPBE are single points on those structures. optB88-vdW is close kin to rev-vdW-DF2, so their agreement shows little, and RPBE has no dispersion, so it binds large fragments too weakly. A star marks what is adsorbed. Each fragment is alone in its cell on a clean face, where a film that grows is crowded and rough. Energies are electronic, with no zero-point energy unless they say so. The slab is Ta48N48, with its lowest 56 atoms held, in a cell of 1.12 nm² by 25 Å, with a dipole correction. Its k-mesh is 2×2 shifted for structures and 3×3 shifted for energies, which are extrapolated from a Gaussian smearing of 0.2 eV. Each energy had a search for lower electronic states. rev-vdW-DF2's also tested for a magnet, and the other methods have spin only where it found one. Wavenumbers are with the slab held still, so by the reduced mass the stretch of a bond to one of its atoms is too low, by up to about half where that atom is much the lighter. Reactants and products are each at their lowest found, and apart, from runs that aren't among those timed here. Atoms count as bonded within 1.22 times the sum of their covalent radii plus 0.1 Å, and hollows of different stacking aren't told apart.", "search": "The learned potential PET-MAD began 18 scans and 40 guesses with the bonds half made, and refined the lowest, which it also tried at 24 other places. Another learned potential climbed from 32 copies of the lowest tops. DFT tried 2 of the lowest paths, and a lower one may exist. Moves between sites and conformers are taken to be faster than the step. One calculator jumped between all these structures, which is the likely cause of any warning on its trajectory's energy.", "known_errors": ["Against 15 barriers of small molecules on Ru, Rh, Ir and NiAl, derived from measurements (three are those of functionals that match molecular beams, one of them RPBE), the mean absolute error was 0.41 eV (46% of the mean size) in rev-vdW-DF2, 0.50 (55%) in r²SCAN+rVV10, 0.35 (39%) in optB88-vdW and 0.16 (18%) in RPBE. On average rev-vdW-DF2 put the 7 from the gas 0.56 eV (77%) too low, the 5 splittings on the surface 0.29 eV (31%) too low and the 3 recombinations 0.28 eV (22%) too high. In rev-vdW-DF2, 29 differences between them of over 0.2 eV (0.87 on average) were 58% off, and 86% had the right sign. So rev-vdW-DF2 missed our pass mark (0.2 eV and 25%, with differences under 50% off and 85% right in sign). RPBE met it. Trends between faces are barely tested. No measured case had a halogen, a precursor or a large ligand, or was on Mo or a silicide.", "No measured case had B, Si, P, a bare cluster or a C–C scission, and the error in an energy of formation grows with each atom.", "A random 162 steps were searched again on PET-MAD alone, about three times as hard and from another seed. In rev-vdW-DF2 its top was over 0.1 eV lower (about 14% of a typical barrier) in 24, and that much higher in 11. Only 10 of the lower ones were converged saddles that lead to the products, and those were at most 0.5 eV lower.", "As a test of the program alone, VASP made r²SCAN+rVV10 single points on the same structures for 1099 steps of smaller fragments without spin. Its barriers differed from our DFT code's by a mean 0.004 eV (0.6% of their mean size), and by at most 0.03."], "outcome": "The top is a saddle that was converged on DFT's forces, with a negative curvature along its mode. DFT relaxations from its two sides gave the structures before and after it. Those could stop at 0.05 eV/Å, so either may be a shelf and no true minimum.", "top_above_the_reactants_eV": {"rev-vdW-DF2": 3.37, "r²SCAN+rVV10": 3.61, "optB88-vdW": 3.32, "RPBE": 3.19, "range": "0.42 eV, 12% of their mean size (0.29 eV without RPBE)"}, "reaction_energy_eV": {"rev-vdW-DF2": 1.11, "r²SCAN+rVV10": 1.16, "optB88-vdW": 1.01, "RPBE": 0.95, "range": "0.21 eV, 20% of their mean size (0.15 eV without RPBE)", "signs": "agree"}, "rates": {"about": "By transition-state theory, at kT/h over the highest in free energy of the top and the two sides, with no tunnelling, diffusion or count of equivalent paths. Where two fragments meet, a constant is per site, and is to be multiplied by both coverages. The adsorbate's atoms vibrate harmonically on a rigid slab, with imaginary modes and those under 50 cm⁻¹ raised to that, which understates the entropy of what is loosely bound.", "°C": [200, 300, 400], "forward": {"rev-vdW-DF2_zero_point_change_to_the_top_eV": -0.05, "rev-vdW-DF2_prefactor_over_the_top_at_300_°C_per_s": "6.1e+12", "log10_rate_constant_per_s": {"rev-vdW-DF2": [-22.6, -16.4, -12.1], "r²SCAN+rVV10": [-25.3, -18.6, -13.9], "optB88-vdW": [-22.2, -16.0, -11.7], "RPBE": [-20.8, -14.9, -10.8], "range": [4.5, 3.7, 3.1], "range_without_RPBE": [3.1, 2.6, 2.2]}}, "backward": {"rev-vdW-DF2_zero_point_change_to_the_top_eV": 0.0, "rev-vdW-DF2_prefactor_over_the_top_at_300_°C_per_s": "7.0e+12", "log10_rate_constant_per_s": {"rev-vdW-DF2": [-11.2, -7.0, -4.0], "r²SCAN+rVV10": [-13.3, -8.7, -5.5], "optB88-vdW": [-11.8, -7.4, -4.4], "RPBE": [-11.1, -6.9, -3.9], "range": [2.2, 1.8, 1.6], "range_without_RPBE": [2.1, 1.7, 1.5]}}}, "in_rev-vdW-DF2": {"apart": {"C2*": "C to 3 Ta (×2)", "C*": "C to 3 Ta"}, "along_the_path": {"before": {"eV_against_the_top_on_the_structures_mesh": -2.29, "parting_C1–C2_Å": 1.4, "bonded": "C to 3 Ta; C to 1 N and 2 Ta"}, "top": {"eV_against_the_top_on_the_structures_mesh": 0.0, "parting_C1–C2_Å": 2.7, "bonded": "C to 3 Ta; C to 1 N and 1 Ta"}, "after": {"eV_against_the_top_on_the_structures_mesh": -0.69, "parting_C1–C2_Å": 3.93, "bonded": "C to 3 Ta; C to 1 N and 2 Ta"}}, "at_the_top": {"bonds_to_the_slab_Å": {"C1–Ta(s)": [2.07, 2.17, 2.23], "C2–N(s)": [1.27], "C2–Ta(s)": [2.21]}, "bader_charge_e": -0.94, "bader_charges_e": {"C1": -1.32, "C2": 0.39}, "work_function_eV": {"clean": 4.28, "with_it": 4.87}, "d_band_centre_of_the_bonded_atoms_when_clean_eV": 0.9, "largest_move_of_a_slab_atom_Å": 0.42, "wavenumbers_cm-1": "176i 367 411 438 566 1035", "structure_Å": "C1 0.00 0.00 0.36; C2 1.12 -2.30 1.24; Ta(s) 1.41 -0.61 -1.17; Ta(s) -1.85 -0.57 -0.73; Ta(s) 0.13 1.89 -0.47; Ta(s) 0.24 -3.25 -0.56; N(s) 2.06 -2.26 0.38"}}, "run_times": ["a search for a fragment's poses with the learned potential PET-MAD (98 atoms): 132 s on 16 vCPUs (Intel Xeon).", "a search for a step's saddles with the learned potential PET-MAD (98 atoms): 899 s on 16 vCPUs (AMD EPYC).", "rev-vdW-DF2 search for a saddle and its ends in our DFT code, with the learned potential PET-MAD choosing the steps, 2 runs (98 atoms): 933 to 2,755 s each on 16 vCPUs (AMD EPYC).", "rev-vdW-DF2 relaxation of a slab in our DFT code (96 atoms): 72 s on 16 vCPUs (AMD EPYC).", "rev-vdW-DF2 single point on a slab in our DFT code, with a search for lower electronic states, 3 runs (96 to 98 atoms): 51 to 1,028 s each on 16 vCPUs (AMD EPYC, Intel Xeon).", "r²SCAN+rVV10 single point on a slab in our DFT code, with a search for lower electronic states, 2 runs (96 to 98 atoms): 514 to 713 s each on 16 vCPUs (Intel Xeon).", "optB88-vdW single point on a slab in our DFT code, with a search for lower electronic states, 2 runs (96 to 98 atoms): 78 to 128 s each on 16 vCPUs (AMD EPYC, Intel Xeon).", "RPBE single point on a slab in our DFT code, with a search for lower electronic states, 2 runs (96 to 98 atoms): 72 to 153 s each on 16 vCPUs (AMD EPYC, Intel Xeon).", "searches for saddles and their ends with a learned potential, and not DFT (98 atoms): 14 s on one shared H100.", "rev-vdW-DF2 force constants of an adsorbate by finite differences in our DFT code (98 atoms): 591 s on 16 vCPUs (Intel Xeon)."]}